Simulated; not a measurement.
{"formula": "Pu2ClF4", "space_group": "R-3m", "property": "optical response and colour of a metal", "method": {"name": "r²SCAN+U (U = 1 eV on Pu)", "program": "dft", "known_error": "In our tests on 21 metals, its reflectance near 633 nm missed the measured one by 4 percentage points in the median, but by 19 to 28 in copper, TiN and AuAl₂, and in an earlier test by 38 in VN."}, "notes": ["The spectrum is that of independent particles, without local fields or spin–orbit coupling. The free electrons' damping isn't calculated, but taken as 0.1 eV. The transitions between bands are smeared by 0.1 eV, and their lifetimes, which would smooth peaks and dips, are left out.", "A reflectance is a flat surface's at normal incidence, and the colour is that of its mirror reflection in daylight. They and ε are means over polarisations. The film is free-standing and has that mean ε, and the sunlight is AM1.5G. The sphere is far smaller than the wavelength, and a value for a range is a mean over photon energy.", "The lowest plasmon is taken as the first energy at which ε₁ rises through zero with an ε₂ under 2, or under 5 if that zero is sharp. The strongest peak of energy loss can lie far higher.", "The remaining notes are on the crystal's structure and ground state.", "The ground state's moments on plutonium are the spins alone, without the orbital moments that spin–orbit coupling brings. The real moments on plutonium, and their order, may be quite different, and in many such metals they vanish.", "r²SCAN+U can choose the wrong magnetic order, or give one to a crystal that really has none."], "caution": "The crystal's structure or ground state is in some doubt; see the notes after the results.", "values": {"unscreened_plasma_energy_of_free_electrons_eV": 0.37, "polarisation_of_plasmon_and_onset": "along c", "lowest_plasmon_eV": 0.58, "interband_onset_eV": null, "width_of_clear_window_above_plasmon_eV": 2.52, "reflectance_percent": {"450 nm": 11, "550 nm": 10, "633 nm": 10, "650 nm": 10}, "permittivity_at_633_nm": {"ε1": 3.7, "ε2": 0.18}, "interband_ε2": {"0.5 eV": 0.0, "0.75 eV": 0.03, "1 eV": 0.23, "1.25 eV": 0.11, "1.5 eV": 0.07, "2 eV": 0.2, "3 eV": 0.54, "5 eV": 0.96}, "colour_CIELAB": {"L*": 38, "a*": 0, "b*": -3, "C*": 3}, "sunlight_absorbed_by_an_opaque_piece_percent": 90, "daylight_through_a_10_nm_film_percent": 95, "width_of_hyperbolic_range_eV": null, "absorption_of_a_small_sphere_in_water_um2_per_um3": {"400 to 700 nm": 1.6, "700 to 1350 nm": 0.39}, "mean_interband_ε2_from_800_to_2500_nm": 0.1}, "structure": {"cell": {"a": 4.163, "c": 23.161}, "sites": [["Pu", "6c", 0, 0, 0.2405], ["Cl", "3a", 0, 0, 0], ["F", "6c", 0, 0, 0.1364], ["F", "6c", 0, 0, 0.4206]], "relaxed_in": "r²SCAN+U (U = 1 eV on Pu)", "starting_structure": "a calculated one from the Alexandria database"}, "ground_state": {"method": "r²SCAN+U", "program": "dft", "energy_above_hull_meV_per_atom": 0, "magnetic_order": "ferromagnetic", "kind_of_order_is_decided_in_this_method": false}, "notes_on_the_results": {"notes": ["The free electrons' plasma energy is 0.37 eV (0.2 across c and 0.6 along c). The plasmon is given for light polarised along c, where the crystal conducts best. With the transitions between bands, the lowest plasmon lies at 0.58 eV, where that polarisation's ε₁ rises through zero and ε₂, with the free electrons' part, is 0.18. By axis, the lowest plasmons are: 0.37 eV across c and 0.58 eV along c.", "Up to 8 eV, the mean ε₂ of the transitions between bands has local peaks of 0.22 at 1.0 eV and 1.4 at 3.4 eV. For light polarised along c, the ε₂ of the transitions between bands is already over 1 at 0.3 eV, the lowest energy that is looked at, so no onset is given. But it falls under 1 higher up. Counting only energies below 5 eV, it stays there longest from 0.32 eV, and that stretch ends at 3.10 eV. It stays under 1 from the plasmon up to 3.10 eV, which is a clear window of 2.52 eV.", "The absorption of a small sphere of it in water has no strong, clear peak between 0.5 and 5 eV, but rises to 11 μm² per μm³ by 5 eV. The sphere's plasmon needs ε₁ near −3.5 and a small ε₂.", "From 0.3 eV, the lowest energy that is looked at, to 0.61 eV the crystal is hyperbolic: ε₁ is negative for one polarisation and positive for another, and in both larger in size than ε₂. The loss matters least at 0.44 eV, where ε is 1.4 + 0.04i across c and −3.1 + 0.40i along c. Its upper end is set by the negative ε₁, and just beyond it ε is −0.09 + 0.10i at 29° from c.", "These are the figures of the magnetic order that is given, and can change much with that order. The plasma energy and colour can be far off if the moments are false. Correlation, which makes the electrons of a narrow f band heavier, is left out, so the real plasma energies are probably lower. Its magnetic order, with its orbitals, has less symmetry than the structure, and so adds to any difference between polarisations. Domains, or warmth, would average that part out. r²SCAN+U misplaces the f levels of Pu, so the transitions from or to them are unreliable.", "The order of its spins splits polarisations that the structure makes alike, so its contrast between polarisations and any hyperbolic range may owe something to that order, and aren't given as values.", "The remaining notes are on the crystal's structure and ground state.", "The lowest calculated mixture of competing phases rests on the fitted energy of Pu, with which that metal's compounds can be off by 1 eV for each of its atoms. Alloys and other metal-rich compounds of Pu are left out in r²SCAN+U, and one of them might lower the mixture.", "The magnetic order is undecided, since the lowest states are too close to rank with confidence.", "In its magnetic order, a distortion strains the crystal by up to 0.9% and shifts atoms by up to 0.05 Å, which is averaged out in the structure that is given.", "The crystal comes out as a metal with its U, which suits insulators: a U favours moments, and an order of charges or orbitals that would open a gap can be missed."]}, "run_times": {"this_property": ["r²SCAN+U single point with independent-particle optics (7 atoms, 768 k-points, 60 empty bands, k·p interpolation between the k-points, spin-polarised): 33 min on 16 vCPUs (AMD EPYC)."]}}